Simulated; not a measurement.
{"series": "recombinative desorption, as the crystal changes (reaction: H* + H* → H₂(g); face: (110); cover of the other sites: none; site: two top atoms that face each other across a trough)", "what_changes": "the crystal", "about": "These values are gathered from the members' own records, and the series may have further members that aren't given here. A pair of members is compared in the methods that have both. The methods disagree on it if two put it in opposite orders, each by more than any stated margin, and it's otherwise too close to tell if one is within that margin. Signs are counted likewise. A percentage is null where the mean size is within the margin. Agreement between methods doesn't show that they're right.", "quantities": [{"quantity": "the barrier from the lowest earlier minimum on the surface to the saddle, in eV", "methods_and_checks": ["Plane-wave PAW DFT on slabs in VASP 6.6.1, with no zero-point terms. A learned potential proposed the structures, r²SCAN+rVV10 converged them, and any other method is a single point on those. This sort of step missed our check against measurements. Against 6 measured barriers to the desorption of H₂ from Si, Ge and diamond, and of HCl and HBr from Ge, with zero-point terms added and the lowest of our mechanisms for each, r²SCAN+rVV10 was off by 0.33 eV on average (15% of their mean size), and too high in 4. On the same structures the error was 0.34 eV (15%) in HSE06-D3(BJ), 0.43 eV (19%) in rev-vdW-DF2, 0.49 eV (21%) in RPBE. Of 8 differences over 0.3 eV between those cases, r²SCAN+rVV10 had the right sign in 8, and was off by 0.63 eV (39%) on average. Most of the references rest on desorption peaks with an assumed prefactor, and are uncertain by about 15%. The largest misses, on diamond, are each for one mechanism. These checks, and any counts of repeated searches, are from calculations in our DFT code, another code. On our DFT code's structures for 81 cases, VASP's barriers and energies differed from that code's by a mean 0.016 eV in r²SCAN+rVV10 (1.4% of their mean size), by 0.009 eV or less in HSE06-D3(BJ) and RPBE (under 1%), and by 0.031 eV in rev-vdW-DF2 (3%). In the 38 quickest of 64 cases that were repeated whole, r²SCAN+rVV10's values differed by a median 0.013 eV (1%). But three of those searches ended with another path or site, and had values up to fourfold, or 1.5 eV, apart. RPBE has no dispersion term, so can put a state that dispersion binds, as it does a large adsorbed molecule, far too high. The methods' agreement is therefore also counted without it."], "members": [{"member": "AlAs, at two top atoms that face each other across a trough (Al–H and As–H)", "r²SCAN+rVV10": 0.58, "HSE06-D3(BJ)": 0.66, "rev-vdW-DF2": 0.52, "RPBE": 0.55}, {"member": "GaP, at two top atoms that face each other across a trough (Ga–H and P–H)", "note": "Its own record lists a doubt.", "r²SCAN+rVV10": 0.77, "HSE06-D3(BJ)": 0.85, "rev-vdW-DF2": 0.68, "RPBE": 0.7}], "agreement": {"margin": 0.03, "all methods but RPBE": {"on_each_member's_sign": {"agree": 2, "disagree": 0}, "on_each_pair's_order": {"agree": 1, "disagree": 0}}, "all methods": {"on_each_member's_sign": {"agree": 2, "disagree": 0}, "on_each_pair's_order": {"agree": 1, "disagree": 0}}, "HSE06-D3(BJ) against r²SCAN+rVV10": {"on_each_member's_sign": {"agree": 2, "disagree": 0}, "on_each_pair's_order": {"agree": 1, "disagree": 0}, "mean_difference": 0.08, "mean_absolute_difference_as_percent_of_the_mean_size": 11.9, "mean_absolute_difference_in_changes_between_members_as_percent_of_their_mean_size": 0.0}, "rev-vdW-DF2 against r²SCAN+rVV10": {"on_each_member's_sign": {"agree": 2, "disagree": 0}, "on_each_pair's_order": {"agree": 1, "disagree": 0}, "mean_difference": -0.075, "mean_absolute_difference_as_percent_of_the_mean_size": 11.1, "mean_absolute_difference_in_changes_between_members_as_percent_of_their_mean_size": 15.8}, "RPBE against r²SCAN+rVV10": {"on_each_member's_sign": {"agree": 2, "disagree": 0}, "on_each_pair's_order": {"agree": 1, "disagree": 0}, "mean_difference": -0.05, "mean_absolute_difference_as_percent_of_the_mean_size": 7.4, "mean_absolute_difference_in_changes_between_members_as_percent_of_their_mean_size": 21.1}}}, {"quantity": "the largest rise on the whole way from the reactants to the products, any desorption included, in eV", "methods_and_checks": ["Plane-wave PAW DFT on slabs in VASP 6.6.1, with no zero-point terms. A learned potential proposed the structures, r²SCAN+rVV10 converged them, and any other method is a single point on those. This sort of step missed our check against measurements. Against 6 measured barriers to the desorption of H₂ from Si, Ge and diamond, and of HCl and HBr from Ge, with zero-point terms added and the lowest of our mechanisms for each, r²SCAN+rVV10 was off by 0.33 eV on average (15% of their mean size), and too high in 4. On the same structures the error was 0.34 eV (15%) in HSE06-D3(BJ), 0.43 eV (19%) in rev-vdW-DF2, 0.49 eV (21%) in RPBE. Of 8 differences over 0.3 eV between those cases, r²SCAN+rVV10 had the right sign in 8, and was off by 0.63 eV (39%) on average. Most of the references rest on desorption peaks with an assumed prefactor, and are uncertain by about 15%. The largest misses, on diamond, are each for one mechanism. These checks, and any counts of repeated searches, are from calculations in our DFT code, another code. On our DFT code's structures for 81 cases, VASP's barriers and energies differed from that code's by a mean 0.016 eV in r²SCAN+rVV10 (1.4% of their mean size), by 0.009 eV or less in HSE06-D3(BJ) and RPBE (under 1%), and by 0.031 eV in rev-vdW-DF2 (3%). In the 38 quickest of 64 cases that were repeated whole, r²SCAN+rVV10's values differed by a median 0.013 eV (1%). But three of those searches ended with another path or site, and had values up to fourfold, or 1.5 eV, apart. RPBE has no dispersion term, so can put a state that dispersion binds, as it does a large adsorbed molecule, far too high. The methods' agreement is therefore also counted without it."], "members": [{"member": "AlAs, at two top atoms that face each other across a trough (Al–H and As–H)", "r²SCAN+rVV10": 0.58, "HSE06-D3(BJ)": 0.66, "rev-vdW-DF2": 0.52, "RPBE": 0.55}, {"member": "GaP, at two top atoms that face each other across a trough (Ga–H and P–H)", "note": "Its own record lists a doubt.", "r²SCAN+rVV10": 0.77, "HSE06-D3(BJ)": 0.85, "rev-vdW-DF2": 0.68, "RPBE": 0.7}], "agreement": {"margin": 0.03, "all methods but RPBE": {"on_each_member's_sign": {"agree": 2, "disagree": 0}, "on_each_pair's_order": {"agree": 1, "disagree": 0}}, "all methods": {"on_each_member's_sign": {"agree": 2, "disagree": 0}, "on_each_pair's_order": {"agree": 1, "disagree": 0}}, "HSE06-D3(BJ) against r²SCAN+rVV10": {"on_each_member's_sign": {"agree": 2, "disagree": 0}, "on_each_pair's_order": {"agree": 1, "disagree": 0}, "mean_difference": 0.08, "mean_absolute_difference_as_percent_of_the_mean_size": 11.9, "mean_absolute_difference_in_changes_between_members_as_percent_of_their_mean_size": 0.0}, "rev-vdW-DF2 against r²SCAN+rVV10": {"on_each_member's_sign": {"agree": 2, "disagree": 0}, "on_each_pair's_order": {"agree": 1, "disagree": 0}, "mean_difference": -0.075, "mean_absolute_difference_as_percent_of_the_mean_size": 11.1, "mean_absolute_difference_in_changes_between_members_as_percent_of_their_mean_size": 15.8}, "RPBE against r²SCAN+rVV10": {"on_each_member's_sign": {"agree": 2, "disagree": 0}, "on_each_pair's_order": {"agree": 1, "disagree": 0}, "mean_difference": -0.05, "mean_absolute_difference_as_percent_of_the_mean_size": 7.4, "mean_absolute_difference_in_changes_between_members_as_percent_of_their_mean_size": 21.1}}}, {"quantity": "the reaction energy, in eV", "methods_and_checks": ["Plane-wave PAW DFT on slabs in VASP 6.6.1, with no zero-point terms. A learned potential proposed the structures, r²SCAN+rVV10 converged them, and any other method is a single point on those. This sort of step missed our check against measurements. Against 6 measured barriers to the desorption of H₂ from Si, Ge and diamond, and of HCl and HBr from Ge, with zero-point terms added and the lowest of our mechanisms for each, r²SCAN+rVV10 was off by 0.33 eV on average (15% of their mean size), and too high in 4. On the same structures the error was 0.34 eV (15%) in HSE06-D3(BJ), 0.43 eV (19%) in rev-vdW-DF2, 0.49 eV (21%) in RPBE. Of 8 differences over 0.3 eV between those cases, r²SCAN+rVV10 had the right sign in 8, and was off by 0.63 eV (39%) on average. Most of the references rest on desorption peaks with an assumed prefactor, and are uncertain by about 15%. The largest misses, on diamond, are each for one mechanism. These checks, and any counts of repeated searches, are from calculations in our DFT code, another code. On our DFT code's structures for 81 cases, VASP's barriers and energies differed from that code's by a mean 0.016 eV in r²SCAN+rVV10 (1.4% of their mean size), by 0.009 eV or less in HSE06-D3(BJ) and RPBE (under 1%), and by 0.031 eV in rev-vdW-DF2 (3%). In the 38 quickest of 64 cases that were repeated whole, r²SCAN+rVV10's values differed by a median 0.013 eV (1%). But three of those searches ended with another path or site, and had values up to fourfold, or 1.5 eV, apart. RPBE has no dispersion term, so can put a state that dispersion binds, as it does a large adsorbed molecule, far too high. The methods' agreement is therefore also counted without it."], "members": [{"member": "AlAs, at two top atoms that face each other across a trough (Al–H and As–H)", "r²SCAN+rVV10": -0.16, "HSE06-D3(BJ)": -0.12, "rev-vdW-DF2": -0.22, "RPBE": -0.41}, {"member": "GaP, at two top atoms that face each other across a trough (Ga–H and P–H)", "note": "Its own record lists a doubt.", "r²SCAN+rVV10": 0.11, "HSE06-D3(BJ)": 0.14, "rev-vdW-DF2": 0.04, "RPBE": -0.16}], "agreement": {"margin": 0.03, "all methods but RPBE": {"on_each_member's_sign": {"agree": 2, "disagree": 0}, "on_each_pair's_order": {"agree": 1, "disagree": 0}}, "all methods": {"on_each_member's_sign": {"agree": 1, "disagree": 1}, "on_each_pair's_order": {"agree": 1, "disagree": 0}}, "HSE06-D3(BJ) against r²SCAN+rVV10": {"on_each_member's_sign": {"agree": 2, "disagree": 0}, "on_each_pair's_order": {"agree": 1, "disagree": 0}, "mean_difference": 0.035, "mean_absolute_difference_as_percent_of_the_mean_size": 25.9, "mean_absolute_difference_in_changes_between_members_as_percent_of_their_mean_size": 3.7}, "rev-vdW-DF2 against r²SCAN+rVV10": {"on_each_member's_sign": {"agree": 2, "disagree": 0}, "on_each_pair's_order": {"agree": 1, "disagree": 0}, "mean_difference": -0.065, "mean_absolute_difference_as_percent_of_the_mean_size": 48.1, "mean_absolute_difference_in_changes_between_members_as_percent_of_their_mean_size": 3.7}, "RPBE against r²SCAN+rVV10": {"on_each_member's_sign": {"agree": 1, "disagree": 1}, "on_each_pair's_order": {"agree": 1, "disagree": 0}, "mean_difference": -0.26, "mean_absolute_difference_as_percent_of_the_mean_size": 192.6, "mean_absolute_difference_in_changes_between_members_as_percent_of_their_mean_size": 7.4}}}]}